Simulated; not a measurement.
{"formula": "Sc9ZrIn2", "space_group": "P4/mmm", "property": "Bader charges", "method": {"name": "r²SCAN, with Bader's analysis of the density", "program": "our DFT code", "known_error": "In our tests on over 100 crystals, our DFT code's and VASP's mean charges of an element differed by 0.01 e in the median, and by about 0.3 e at most, in perchlorates, where our DFT code's match a calculation with all the electrons."}, "notes": ["Sites are numbered by element in the order of the structure's list, and are given only where an element's atoms differ by 0.05 e or more.", "A Bader charge is not an oxidation state: in a salt it's usually smaller, and in an alloy it also counts how the atoms share the space.", "Our own script averages the atoms' charges, and gives any maximum of the density on a bond between two like atoms of a non-metal or metalloid to those atoms.", "Electrons between the atoms, as in an electride, count as an atom's unless the density has a maximum there.", "The remaining notes are on the crystal's structure and ground state.", "r²SCAN can give a metal moments that are too large, or that the real one lacks, and can choose the wrong order."], "caution": "The crystal's structure or ground state is in some doubt; see the notes after the results.", "structure": {"cell": {"a": 4.561, "c": 13.605}, "sites": [["Sc", "1a", 0, 0, 0], ["Sc", "2e", 0, 0.5, 0.5], ["Sc", "2g", 0, 0, 0.3384], ["Sc", "4i", 0, 0.5, 0.1673], ["Zr", "1c", 0.5, 0.5, 0], ["In", "2h", 0.5, 0.5, 0.3347]], "relaxed_in": "r²SCAN", "starting_structure": "a calculated one from the Alexandria database"}, "values": {"mean_charges_e": {"Sc": 0.83, "Zr": -2.43, "In": -2.36}, "charges_of_unlike_sites_e": {"Sc1": 0.96, "Sc2": 0.9, "Sc3": 0.53, "Sc4": 0.9}, "mean_basin_volumes_Å3": {"Sc": 17.4, "Zr": 43.6, "In": 40.6}, "electrons_outside_the_atoms_per_formula_unit": 0.27}, "ground_state": {"method": "r²SCAN", "program": "our DFT code", "energy_above_hull_meV_per_atom": 41, "magnetic_order": "antiferromagnetic", "kind_of_order_is_decided_in_this_method": false}, "notes_on_the_results": {"notes": ["The density has maxima away from the nuclei, whose 0.27 electrons per formula unit belong to no atom.", "The remaining notes are on the crystal's structure and ground state.", "The magnetic order is undecided, since the lowest states are too close to rank with confidence."]}, "run_times": {"this_property": ["Our DFT code, r²SCAN single point with Bader charges (24 atoms, 196 k-points, spin-polarised): 2.0 min on 16 vCPUs (AMD EPYC)."]}}